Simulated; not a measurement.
{"material": "amorphous Nb₀.₇Ti₀.₃O₁.₄₃N₀.₆₁ on Si", "family": "amorphous insulators on silicon, germanium and other cubic channels", "design": {"channel": "Si", "host": "Nb", "guest": "Ti", "share": 0.3, "nitrogen": 0.3}, "what": "one cell of amorphous Nb₀.₇Ti₀.₃O₁.₄₃N₀.₆₁", "formula": "Nb24Ti10N20O50", "method": "Quenched from the melt with the learned potential PET-MAD, which also gave the vibrations, and relaxed with its cell in r²SCAN (our DFT code). The gap with vibrations is from one snapshot, so its difference from the gap at rest is noisy. A gap is at Γ. It passes over one filled level for every 20 anions, and up to as many empty ones that are spread over fewer than ten atoms. The optical permittivity is from r²SCAN in VASP.", "check_against_measurements": {"summary": "This method failed its check, against internal photoemission from one group on 12 channels and photoemission from seven groups on silicon. Between channels, a change in the insulator's conduction edge over the channel's valence edge was 0.68 eV off (root mean square), where 0.5 was allowed and predicting no change gives 0.70. A change of insulator was 0.69 eV off for electrons, against 0.64, and 0.87 for holes, against 0.92. Without silica, both were about twice as far off as predicting no change. Against internal photoemission, the conduction edges of insulators other than silica lay 0.5 eV too low on silicon, on average, and 0.5 eV too high on germanium. Barriers for holes were 0.7 eV too high on average, and Al₂O₃'s and HfO₂'s on silicon 0.9 to 2.3 eV too high. Nine of the alloy channels weren't compared, SiGe among them. The channel's gap, which the barrier for electrons subtracts, is unchecked, as are the density, the permittivity and the bonds.", "properties": {}}, "caveats": ["By our own rule, a cell is partly crystallised if its cations' strongest Bragg peak is over half a perfect crystal's. Glassy ones have 0.15 to 0.4 of it, and some lie between.", "The hybrid's gaps of these glasses can miss those of real films by about 2 eV either way. Silica's is 9.9 eV against a measured 8.9 (Afanas'ev and Stesmans, 2000)."], "quench_ps": 14.7, "partly_crystallised": false, "density_g_cm3": 4.1, "optical_permittivity_zz": 5.834, "gap_ev": {"r2scan": 2.397, "hse06": 3.139, "dielectric_dependent_pbe0": 3.313, "dielectric_dependent_pbe0_with_vibrations": 3.185}, "cations": {"Nb": {"anions_around": 5.292, "median_bond_angstrom": 1.987}, "Ti": {"anions_around": 5.4, "median_bond_angstrom": 1.942}}, "largest_force_left_ev_angstrom": 0.158, "structure_from_learned_potential": {"lattice_angstrom": [[11.691, 0.0, 0.0], [0.0, 11.691, 0.0], [0.0, 0.0, 11.691]], "sites_fractional": [["N", 0.7986, 0.0324, 0.7607], ["Nb", 0.5511, 0.2897, 0.0108], ["Nb", 0.6717, 0.7883, 0.5361], ["O", 0.5329, 0.4744, 0.0471], ["Nb", 0.4097, 0.8944, 0.461], ["O", 0.1748, 0.1071, 0.4783], ["O", 0.5737, 0.6867, 0.1472], ["Nb", 0.8341, 0.5305, 0.8496], ["O", 0.5774, 0.9308, 0.1376], ["O", 0.9712, 0.4525, 0.8189], ["Nb", 0.8933, 0.0045, 0.1643], ["O", 0.9729, 0.0053, 0.4685], ["N", 0.2788, 0.7695, 0.7585], ["O", 0.2023, 0.1738, 0.0076], ["O", 0.2945, 0.5557, 0.5922], ["Nb", 0.6231, 0.9226, 0.3081], ["O", 0.1953, 0.5221, 0.7995], ["O", 0.2443, 0.0855, 0.7252], ["Nb", 0.2508, 0.7204, 0.613], ["O", 0.2089, 0.6398, 0.3737], ["O", 0.2019, 0.6434, 0.9763], ["Nb", 0.2503, 0.3041, 0.102], ["N", 0.209, 0.2346, 0.2401], ["O", 0.0304, 0.2389, 0.8331], ["N", 0.5769, 0.9116, 0.4883], ["O", 0.4947, 0.4906, 0.6661], ["O", 0.7855, 0.9525, 0.2651], ["O", 0.6013, 0.2685, 0.4309], ["O", 0.3494, 0.4188, 0.1883], ["O", 0.7827, 0.4602, 0.9956], ["Nb", 0.9367, 0.7408, 0.6376], ["Ti", 0.5903, 0.1301, 0.5029], ["Ti", 0.0982, 0.9232, 0.4369], ["O", 0.6312, 0.8965, 0.917], ["O", 0.6465, 0.7777, 0.7046], ["N", 0.5886, 0.1612, 0.6609], ["O", 0.3875, 0.8202, 0.0017], ["Ti", 0.9115, 0.3777, 0.3996], ["N", 0.6785, 0.6353, 0.9127], ["Nb", 0.6503, 0.6009, 0.3564], ["O", 0.0447, 0.6785, 0.177], ["O", 0.8697, 0.3841, 0.5648], ["N", 0.4145, 0.059, 0.5069], ["N", 0.8278, 0.3024, 0.2906], ["O", 0.8023, 0.2809, 0.7697], ["Ti", 0.106, 0.5222, 0.9252], ["Nb", 0.689, 0.1638, 0.78], ["O", 0.2377, 0.8683, 0.5176], ["O", 0.8606, 0.6314, 0.5382], ["Nb", 0.2934, 0.1395, 0.5792], ["Nb", 0.0648, 0.6496, 0.3334], ["O", 0.0644, 0.0241, 0.8902], ["Nb", 0.1631, 0.1599, 0.8547], ["Ti", 0.9369, 0.7252, 0.0671], ["N", 0.6891, 0.7607, 0.3647], ["Nb", 0.4613, 0.5275, 0.1893], ["O", 0.027, 0.2716, 0.4039], ["O", 0.0891, 0.687, 0.6222], ["Ti", 0.569, 0.5075, 0.8008], ["Ti", 0.6944, 0.5613, 0.0711], ["N", 0.7268, 0.4995, 0.7306], ["N", 0.6449, 0.4914, 0.2225], ["N", 0.6278, 0.6151, 0.5308], ["N", 0.8672, 0.6849, 0.7655], ["Ti", 0.8665, 0.0259, 0.5851], ["Nb", 0.6745, 0.3274, 0.2905], ["O", 0.9842, 0.1253, 0.2135], ["O", 0.0212, 0.7845, 0.4175], ["Nb", 0.3264, 0.7025, 0.8978], ["O", 0.1363, 0.9816, 0.3051], ["O", 0.986, 0.51, 0.358], ["Nb", 0.7218, 0.7753, 0.8478], ["Nb", 0.4551, 0.791, 0.1478], ["O", 0.6006, 0.0708, 0.3367], ["Nb", 0.458, 0.5837, 0.5293], ["Nb", 0.2344, 0.4047, 0.6843], ["Nb", 0.9534, 0.3, 0.6953], ["N", 0.6036, 0.1432, 0.932], ["N", 0.8697, 0.8343, 0.9249], ["N", 0.483, 0.5604, 0.3638], ["O", 0.8039, 0.0423, 0.0352], ["Nb", 0.9263, 0.959, 0.8379], ["O", 0.5777, 0.3671, 0.8571], ["N", 0.6184, 0.2602, 0.1503], ["Ti", 0.7678, 0.5142, 0.5726], ["N", 0.096, 0.37, 0.6329], ["N", 0.4434, 0.8652, 0.3018], ["O", 0.3623, 0.6592, 0.1672], ["O", 0.9745, 0.6143, 0.9605], ["Nb", 0.1041, 0.1553, 0.3254], ["O", 0.954, 0.1583, 0.6309], ["O", 0.7498, 0.0855, 0.5159], ["O", 0.1503, 0.4125, 0.0316], ["O", 0.8065, 0.6674, 0.121], ["O", 0.9741, 0.8805, 0.1222], ["O", 0.3971, 0.2651, 0.0353], ["O", 0.9829, 0.8966, 0.6976], ["Ti", 0.6475, 0.0127, 0.0129], ["O", 0.4421, 0.6029, 0.8643], ["O", 0.8181, 0.8549, 0.5657], ["O", 0.7463, 0.4711, 0.4149], ["O", 0.325, 0.2941, 0.5812], ["O", 0.251, 0.2963, 0.8062], ["N", 0.4168, 0.7402, 0.5457]]}, "structure_after_r2scan": {"lattice_angstrom": [[11.849, -0.16, 0.205], [-0.16, 11.194, 0.28], [0.205, 0.28, 11.58]], "sites_fractional": [["N", 0.7591, 0.0499, 0.8314], ["Nb", 0.5195, 0.2833, 0.0182], ["Nb", 0.6459, 0.7841, 0.5335], ["O", 0.5358, 0.4676, 0.0351], ["Nb", 0.4149, 0.9089, 0.4495], ["O", 0.1849, 0.144, 0.5077], ["O", 0.5899, 0.6826, 0.1657], ["Nb", 0.8244, 0.4985, 0.839], ["O", 0.63, 0.9367, 0.1417], ["O", 0.9728, 0.4505, 0.7975], ["Nb", 0.906, 0.0031, 0.1754], ["O", 0.0008, 0.9803, 0.4709], ["N", 0.2946, 0.785, 0.7787], ["O", 0.1654, 0.1764, 0.0215], ["O", 0.2933, 0.5732, 0.5779], ["Nb", 0.6438, 0.9495, 0.3108], ["O", 0.1622, 0.5763, 0.7494], ["O", 0.2551, 0.1143, 0.7496], ["Nb", 0.2335, 0.7174, 0.6564], ["O", 0.2295, 0.5835, 0.3012], ["O", 0.216, 0.6242, 0.9548], ["Nb", 0.231, 0.3121, 0.1044], ["N", 0.2001, 0.2503, 0.2558], ["O", 0.0108, 0.2252, 0.832], ["N", 0.5805, 0.9381, 0.4795], ["O", 0.4831, 0.5101, 0.6798], ["O", 0.8052, 0.9817, 0.3002], ["O", 0.5987, 0.2847, 0.4553], ["O", 0.3431, 0.4248, 0.167], ["O", 0.7829, 0.4247, 0.993], ["Nb", 0.918, 0.7506, 0.6374], ["Ti", 0.5956, 0.1281, 0.5188], ["Ti", 0.1216, 0.8803, 0.4486], ["O", 0.6183, 0.8575, 0.9447], ["O", 0.6462, 0.772, 0.708], ["N", 0.5861, 0.159, 0.6737], ["O", 0.3967, 0.8632, 0.0132], ["Ti", 0.8961, 0.3552, 0.3827], ["N", 0.6838, 0.6084, 0.9146], ["Nb", 0.6507, 0.6019, 0.339], ["O", 0.0562, 0.6628, 0.1411], ["O", 0.8579, 0.3646, 0.5535], ["N", 0.4153, 0.0719, 0.5094], ["N", 0.8067, 0.2831, 0.2764], ["O", 0.8037, 0.3105, 0.7815], ["Ti", 0.1008, 0.5203, 0.9105], ["Nb", 0.668, 0.1999, 0.7976], ["O", 0.2642, 0.8458, 0.5217], ["O", 0.8811, 0.6162, 0.5469], ["Nb", 0.3073, 0.1603, 0.5947], ["Nb", 0.0877, 0.6131, 0.2921], ["O", 0.0648, 0.0076, 0.8912], ["Nb", 0.1446, 0.1586, 0.8678], ["Ti", 0.9295, 0.709, 0.0621], ["N", 0.6835, 0.773, 0.3626], ["Nb", 0.4599, 0.5313, 0.1852], ["O", 0.9944, 0.2319, 0.4058], ["O", 0.082, 0.7734, 0.6204], ["Ti", 0.5668, 0.5103, 0.8055], ["Ti", 0.6973, 0.5272, 0.0713], ["N", 0.7125, 0.5033, 0.7182], ["N", 0.6284, 0.4712, 0.2227], ["N", 0.6307, 0.6019, 0.5183], ["N", 0.8622, 0.6785, 0.7702], ["Ti", 0.8767, 0.017, 0.5652], ["Nb", 0.6528, 0.2988, 0.295], ["O", 0.0293, 0.0882, 0.2179], ["O", 0.0643, 0.7515, 0.3816], ["Nb", 0.3468, 0.7203, 0.9279], ["O", 0.1933, 0.9811, 0.3464], ["O", 0.9954, 0.4748, 0.3294], ["Nb", 0.7149, 0.7622, 0.8526], ["Nb", 0.4957, 0.8211, 0.1341], ["O", 0.6192, 0.1101, 0.3263], ["Nb", 0.4597, 0.5887, 0.5243], ["Nb", 0.2199, 0.4244, 0.677], ["Nb", 0.9515, 0.3009, 0.6847], ["N", 0.5928, 0.138, 0.9489], ["N", 0.8593, 0.8301, 0.9343], ["N", 0.4791, 0.5671, 0.3558], ["O", 0.8371, 0.0524, 0.0378], ["Nb", 0.9058, 0.9764, 0.8636], ["O", 0.5772, 0.3495, 0.8501], ["N", 0.5637, 0.2546, 0.1629], ["Ti", 0.7683, 0.5056, 0.5583], ["N", 0.0923, 0.3658, 0.6154], ["N", 0.4584, 0.8805, 0.2864], ["O", 0.3943, 0.6685, 0.111], ["O", 0.9735, 0.5984, 0.9498], ["Nb", 0.1147, 0.1432, 0.3493], ["O", 0.9396, 0.1448, 0.6415], ["O", 0.7552, 0.0891, 0.5193], ["O", 0.1252, 0.4176, 0.0388], ["O", 0.8112, 0.6302, 0.13], ["O", 0.9497, 0.8557, 0.1423], ["O", 0.3637, 0.2602, 0.0172], ["O", 0.9198, 0.9192, 0.709], ["Ti", 0.6822, 0.0109, 0.9796], ["O", 0.4586, 0.6301, 0.8746], ["O", 0.8044, 0.8499, 0.5532], ["O", 0.763, 0.4845, 0.3926], ["O", 0.3355, 0.3249, 0.6001], ["O", 0.2081, 0.3499, 0.8253], ["N", 0.4594, 0.754, 0.5363]]}, "run_times": ["r²SCAN and HSE06 on the channel's crystal in our DFT code (8 atoms): 26 s on 16 vCPUs (Intel Xeon).", "melt, quench and vibrations of the glass with PET-MAD, 6 runs (104 atoms): 1,913 to 2,524 s each on 4 vCPUs (AMD EPYC).", "r²SCAN relaxation of the glass in our DFT code, 6 runs (104 atoms): 261 to 782 s each on 16 vCPUs (AMD EPYC, Intel Xeon).", "levels of the glass in our DFT code, once with HSE06 and twice with dielectric-dependent PBE0, 6 runs (104 atoms): 285 to 558 s each on 16 vCPUs (AMD EPYC, Intel Xeon).", "melt and quench of the insulator on the channel with PET-MAD, 10 runs (224 atoms): 581 to 1,327 s each on 16 vCPUs (AMD EPYC, Intel Xeon).", "r²SCAN relaxation of the stack in our DFT code, 10 runs (224 atoms): 144 to 467 s each on 16 vCPUs (AMD EPYC, Intel Xeon)."]}